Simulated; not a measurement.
{"formula": "BeSe", "space_group": "P6_3mc", "property": "elastic stiffness", "method": {"name": "r²SCAN, from the stresses under strains of about 1% with the atoms relaxed, at 0 K", "program": "dft", "known_error": "In our tests of r²SCAN on semiconductors and insulators without moments, the bulk modulus was typically 6% from the measured one (167 crystals), and the shear modulus 4%, mostly too high (57)."}, "notes": ["The constants are the independent ones, in Voigt's notation, with x along a and y in the plane of a and b.", "The first three moduli are a polycrystal's, as Hill's means of Reuss's and Voigt's bounds, and they give the sound speeds and the Debye temperature. The hydrostatic bulk modulus is a single crystal's, in the limit of zero pressure. The minimum conductivity is Cahill's estimate of what vibrations alone would carry in the same solid fully disordered, at high temperature, and isn't the crystal's.", "An elastically stable crystal can still have unstable vibrations.", "The remaining notes are on the crystal's structure and ground state.", "The gap in r²SCAN is typically 20 to 30% too narrow, by our tests."], "values": {"bulk_modulus_GPa": 79.4, "shear_modulus_GPa": 56.2, "young_modulus_GPa": 136, "poisson_ratio": 0.21, "elastically_stable": true, "elastic_constants_GPa": {"C11": 160, "C12": 45.8, "C13": 29.3, "C33": 185, "C44": 47.1}, "density_g_per_cm3": 4.24, "hydrostatic_bulk_modulus_GPa": 79.4, "bulk_modulus_bounds_GPa": [79.4, 79.4], "shear_modulus_bounds_GPa": [55.3, 57.1], "universal_anisotropy_index": 0.16, "bulk_over_shear_modulus": 1.41, "young_moduli_along_x_y_z_GPa": [145, 145, 177], "linear_compressibilities_along_x_y_z_per_TPa": [4.27, 4.27, 4.05], "longitudinal_sound_speed_km_per_s": 6.03, "transverse_sound_speed_km_per_s": 3.64, "mean_sound_speed_km_per_s": 4.02, "debye_temperature_K": 464, "minimum_lattice_thermal_conductivity_W_per_m_K": 1.1}, "measured": ["Measured on BeSe (zincblende, F-43m): bulk modulus 92 GPa.", "Measured on BeSe (F-43m): bulk modulus 92.2 GPa.", "Measured on BeSe (zinc blende (B3), F-43m): bulk modulus 92.2 GPa (powder, 300 K).", "Measured on BeSe (sphalerite, F-43m): density 4.315 g/cm³."], "structure": {"cell": {"a": 3.64, "c": 6.004}, "sites": [["Be", "2b", "1/3", "2/3", 0], ["Se", "2b", "1/3", "2/3", 0.3738]], "relaxed_in": "r²SCAN", "starting_structure": "a calculated one from the Alexandria database"}, "ground_state": {"method": "r²SCAN", "program": "dft", "energy_above_hull_meV_per_atom": 7, "magnetic_order": "none"}, "notes_on_the_results": {"notes": ["The remaining notes are on the crystal's structure and ground state.", "The crystal lies 7 meV per atom above another structure of this formula, one from the Materials Project in space group F-43m."]}, "run_times": {"this_property": ["r²SCAN relaxation in a fixed cell for the elastic constants, 4 runs (4 atoms, 320 k-points, 3 steps): 8 to 13 s each on 4 vCPUs (AMD EPYC), summing to 42 s."]}}